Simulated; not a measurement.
{"formula": "AgZnMn4Se8", "space_group": "F-43m", "property": "magnetocrystalline anisotropy and orbital moments", "method": {"name": "r²SCAN with spin–orbit coupling, by second variation with a local stand-in for r²SCAN's exchange–correlation kernel in the spins' response", "program": "dft", "known_error": "We haven't tested its orbital moments against measurements."}, "notes": ["Orbital moments are means over a site's atoms, within atomic spheres, in second variation, and positive where parallel to the atom's spin.", "The finest k-mesh has 125 points, with 169 empty bands and a smearing of 0.1 eV.", "An element's sites are numbered as they come in the structure.", "The remaining notes are on the crystal's structure and ground state.", "Without a U, r²SCAN can turn an insulating sulfide or selenide with moments into a metal, as r²SCAN did GaV₄S₈ in our tests, though most such metals had no gap in HSE06 either.", "r²SCAN can give a metal moments that are too large, or that the real one lacks, and can choose the wrong order."], "caution": "The crystal's structure or ground state is in some doubt; see the notes after the results.", "values": {"anisotropy_constant_MJ_per_m3": null, "spin_magnetisation_T": 0.57, "orbital_moments_μB": {"spins along a": {"Ag": 0.008, "Mn": 0.016, "Se1": 0.007, "Se2": 0.012}}}, "structure": {"cell": {"a": 10.707}, "sites": [["Ag", "4a", 0, 0, 0], ["Zn", "4c", 0.25, 0.25, 0.25], ["Mn", "16e", 0.6258, 0.6258, 0.6258], ["Se", "16e", 0.3833, 0.3833, 0.3833], ["Se", "16e", 0.8628, 0.8628, 0.8628]], "relaxed_in": "r²SCAN", "starting_structure": "a calculated one, made by putting other elements into a structure from the Materials Project or the Crystallography Open Database and relaxing it with the learned potential PET-OMat"}, "ground_state": {"method": "r²SCAN", "program": "dft", "energy_above_hull_meV_per_atom": 16, "magnetic_order": "ferromagnetic"}, "notes_on_the_results": {"notes": ["Spin–orbit coupling is added to the collinear state by second variation. In r²SCAN the spin moments within atomic spheres are Ag −0.09, Zn 0.03, Mn 3.86, Se1 −0.08, Se2 −0.18 μB.", "The crystal and its order are cubic, so to second order in the coupling no direction is favoured. The fourth-order constant that is left isn't calculated. In a metal it is usually some hundredths of a MJ/m³, but can be much more where an atom has a large orbital moment.", "The remaining notes are on the crystal's structure and ground state.", "The Mn ions lie on a symmetry axis and, by a rough count from the net moment, may have their d level partly filled, and no run started from a Jahn–Teller distortion that alternates from ion to ion. So r²SCAN could have missed a gap that needs such a distortion, or an order of the orbitals or charges."]}, "run_times": {"this_property": ["r²SCAN single point with force-theorem magnetic anisotropy (14 atoms, 5×5×5 k-mesh, spin-polarised): 2.4 min on 4 vCPUs (AMD EPYC)."]}}